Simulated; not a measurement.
{"material": "I4₁md NbP(103) on Im-3m W(110)", "family": "joints between two conductors", "design": {"substrate": "W", "film": "NbP", "fit": 1}, "method": "One abrupt interface between two stoichiometric slabs in vacuum, at 0 K, with the film strained to the substrate. Indices are on the axes of each space group's standard setting. Each crystal was relaxed beforehand in r²SCAN+rVV10 in VASP. The learned potential PET-MAD ranked its faces and endings, and with D3 chose the arrangement, and but for magnetic metals and some other magnets set the film's thinning and inner displacements and each slab's far face, which DFT holds as they are. r²SCAN+rVV10 in our DFT code (PAW, 480 eV, dipole correction) relaxed up to 6 Å on each side of the interface, and the same atoms of each slab alone, for up to three pairs of endings. The values are those of the pair with the highest work of separation less the cost of its two cuts, which is the potential's less what the bare slabs gain in DFT.", "check_against_measurements": {"summary": "The works were compared with published values for 30 pairs. The 6 pairs of solid elements, whose values rest on estimated surface energies, were 0.27 J/m² off (root mean square), but the 24 of a metal on a carbide, nitride or boride, mostly measured as liquid drops and then raised by 28% (the median by which the solid metals' calculated surface energies exceed their liquids' measured surface tensions), were 1.3 J/m² too high on average, and their differences hardly beat predicting none (1.15 against 1.26 J/m²). The work functions of 41 faces, nearly all of elements, were 0.31 eV off, and 0.11 eV too low on average. Works between other compounds, and the distance, are unchecked. About a fifth of the library was added after this comparison: most of its magnets, ordered alloys and semimetals, every crystal of over 24 atoms, and those with Pr, Nd or a noble gas.", "properties": {"work of separation": {"bar": "missed, with an error in a change of 1.18 J/m², against a bar of 0.45 and 1.44 for predicting no change", "least_change_taken_as_resolved": "1.45 J/m²"}, "contact potential": {"bar": "missed, with an error in a change of 0.41 eV, against a bar of 0.30 and 0.82 for predicting no change", "least_change_taken_as_resolved": "0.45 eV"}}}, "warnings": ["Nothing tests how far the two crystals would react in time, or whether this interface could be grown. Other faces, endings or oxygen contents can give very different values."], "substrate": {"formula": "W", "space_group": "Im-3m", "lattice_lengths_A": [3.159, 3.159, 3.159], "face": "(110)", "cells_in_the_ending": 1, "outer_planes_before_relaxing": "W, W at 2.2 Å", "bare_work_function_eV": 4.98}, "film": {"formula": "NbP", "space_group": "I4_1md", "lattice_lengths_A": [3.334, 3.334, 11.399], "face": "(103)", "cells_in_the_ending": 1, "outer_planes_before_relaxing": "P, NbP at 0.6 Å, Nb at 1.3 Å, P at 2.5 Å", "on_the_relaxed_bare_face": "each element's outermost atom lies at a depth of 0.0 Å for P and 0.7 Å for Nb", "note": "The lattice lengths are the unstrained crystal's, and the bare levels the strained film's.", "bare_work_function_eV": 5.0}, "fit": "3 cells of NbP(103) on 11 of W(110), with [31-1] along [1-12], in 77.6 Å² and 126 atoms; the film is strained by +3.9% and −1.5% in the plane and −0.9% along its normal", "values": {"work_of_separation_J_per_m2": 4.49, "shortest_distance_across_A": 2.37, "contact_potential_eV": 0.02}, "standard_errors": {}, "definitions": {"work_of_separation_J_per_m2": "The energy to part the interface into two relaxed slabs, with the film still strained.", "shortest_distance_across_A": "The shortest distance between an atom of the substrate and one of the film.", "contact_potential_eV": "The film's work function less the substrate's, on the bare faces that join."}, "search": ["the learned potential PET-MAD, with D3's dispersion, relaxed 32 placings, and has a work of separation of 4.60 J/m² for this one", "NbP ends, before relaxing and in one cell of its face, in P, NbP at 0.6 Å, Nb at 1.3 Å, P at 2.5 Å"], "other_endings": [], "bonding": "shortest distance across 2.37 Å (P–W, the film's atom first); contacts within 1.17 times their covalent radii and 0.7 Å of both atoms' shortest: P–W 18.0 per nm² at 2.37–2.75 Å, Nb–W 10.3 per nm² at 2.68–3.19 Å", "structure": {"cell_A": [[0.0, 7.738, 0.0], [-10.031, -2.579, 0.0], [0.0, 0.0, 38.4]], "symbols": "W W W W W W W W W W W W W W W W W W W W W W W W W W W W W W W W W W W W W W W W W W W W W W W W W W W W W W W W W W W W W W W W W W Nb Nb P P Nb Nb P P Nb Nb P P Nb Nb P P Nb Nb P P Nb Nb P P Nb Nb P P Nb Nb P P Nb Nb P P Nb Nb P P Nb Nb P P Nb Nb P P Nb Nb P P Nb Nb P P Nb Nb P P", "substrate_atoms": 66, "positions_from_the_learned_potential_A": [[-7.29, 1.29, 7.42], [-8.21, 0.0, 9.57], [-7.3, 1.29, 11.8], [-8.21, -0.01, 14.04], [-7.29, 1.27, 16.24], [-8.13, -0.04, 18.37], [-8.21, 3.87, 7.42], [-9.12, 2.58, 9.57], [-8.21, 3.87, 11.8], [-9.12, 2.58, 14.04], [-8.23, 3.89, 16.3], [-9.15, 2.51, 18.46], [-4.56, 1.29, 7.42], [-5.47, 0.0, 9.57], [-4.56, 1.29, 11.8], [-5.47, -0.0, 14.03], [-4.58, 1.29, 16.23], [-5.46, -0.02, 18.62], [-5.47, 3.87, 7.42], [-6.38, 2.58, 9.57], [-5.47, 3.87, 11.8], [-6.39, 2.58, 14.02], [-5.47, 3.89, 16.23], [-6.4, 2.64, 18.36], [-6.38, -1.29, 7.42], [-7.29, 5.16, 9.57], [-6.38, -1.29, 11.8], [-7.3, 5.16, 14.04], [-6.37, -1.3, 16.26], [-7.26, 5.13, 18.61], [-1.82, 1.29, 7.42], [-2.73, 0.0, 9.57], [-1.82, 1.29, 11.8], [-2.73, 0.0, 14.03], [-1.8, 1.28, 16.29], [-2.76, 0.03, 18.43], [-2.73, 3.87, 7.42], [-3.65, 2.58, 9.57], [-2.74, 3.87, 11.8], [-3.64, 2.58, 14.03], [-2.72, 3.87, 16.26], [-3.69, 2.56, 18.37], [-3.65, 6.45, 7.42], [-4.56, 5.16, 9.57], [-3.65, 6.45, 11.8], [-4.56, 5.16, 14.02], [-3.66, 6.47, 16.27], [-4.53, 5.14, 18.44], [-9.12, -1.29, 7.42], [-10.03, -2.58, 9.57], [-9.12, -1.29, 11.8], [-0.0, 7.74, 14.05], [-9.12, -1.31, 16.31], [-10.02, 5.14, 18.7], [-10.03, 1.29, 7.42], [-0.91, 2.58, 9.57], [-10.03, 1.29, 11.8], [-0.91, 2.58, 14.04], [-0.01, 3.87, 16.27], [-0.88, 2.59, 18.56], [-0.91, 6.45, 7.42], [-1.82, 5.16, 9.57], [-0.91, 6.45, 11.8], [-1.82, 5.16, 14.04], [-0.91, 6.46, 16.28], [-1.85, 5.24, 18.48], [-2.45, 2.17, 30.93], [-3.22, 5.34, 30.54], [-0.33, 0.81, 30.98], [-1.15, 4.13, 30.18], [-1.97, 0.15, 28.92], [-2.71, 3.23, 28.26], [-3.24, 5.72, 28.18], [-0.63, 1.92, 27.61], [-1.48, 5.76, 26.37], [-2.21, 1.13, 25.75], [-2.75, 3.6, 25.74], [-3.48, 6.7, 25.1], [-0.99, 3.63, 23.92], [-1.73, 6.75, 23.22], [-2.26, 1.46, 23.27], [-3.0, 4.59, 22.7], [-0.49, 1.48, 21.47], [-1.15, 4.55, 21.0], [-1.72, 6.99, 20.55], [-2.47, 2.52, 20.45], [-5.79, 1.31, 30.93], [-6.56, 4.48, 30.54], [-3.67, -0.05, 30.98], [-4.49, 3.27, 30.18], [-5.31, -0.71, 28.92], [-6.05, 2.37, 28.26], [-6.59, 4.86, 28.18], [-3.97, 1.06, 27.61], [-4.83, 4.91, 26.37], [-5.56, 0.27, 25.75], [-6.09, 2.74, 25.74], [-6.82, 5.85, 25.11], [-4.33, 2.78, 23.9], [-5.06, 5.9, 23.22], [-5.59, 0.61, 23.25], [-6.34, 3.75, 22.72], [-3.81, 0.61, 21.38], [-4.6, 3.75, 20.89], [-5.09, 6.22, 20.64], [-5.86, 1.63, 20.45], [-9.13, 0.45, 30.93], [-9.91, 3.62, 30.54], [-7.01, -0.91, 30.98], [-7.84, 2.41, 30.18], [-8.66, -1.57, 28.92], [-9.39, 1.51, 28.26], [-9.93, 4.0, 28.18], [-7.31, 0.2, 27.61], [-8.17, 4.05, 26.37], [-8.9, -0.59, 25.75], [-9.44, 1.88, 25.74], [-0.15, 7.56, 25.1], [-7.66, 1.91, 23.91], [-8.4, 5.03, 23.27], [-8.94, -0.24, 23.28], [-9.66, 2.89, 22.75], [-7.19, -0.26, 21.41], [-7.92, 2.93, 20.92], [-8.48, 5.38, 20.73], [-9.17, 0.79, 20.36]], "relaxed_positions_A": [[-7.29, 1.29, 7.42], [-8.21, 0.0, 9.57], [-7.3, 1.29, 11.8], [-8.21, -0.01, 14.04], [-7.29, 1.28, 16.24], [-8.14, -0.02, 18.37], [-8.21, 3.87, 7.42], [-9.12, 2.58, 9.57], [-8.21, 3.87, 11.8], [-9.12, 2.58, 14.04], [-8.22, 3.89, 16.3], [-9.14, 2.53, 18.46], [-4.56, 1.29, 7.42], [-5.47, 0.0, 9.57], [-4.56, 1.29, 11.8], [-5.47, -0.0, 14.02], [-4.57, 1.28, 16.23], [-5.47, -0.02, 18.6], [-5.47, 3.87, 7.42], [-6.38, 2.58, 9.57], [-5.47, 3.87, 11.8], [-6.39, 2.58, 14.02], [-5.48, 3.89, 16.23], [-6.42, 2.63, 18.37], [-6.38, -1.29, 7.42], [-7.29, 5.16, 9.57], [-6.38, -1.29, 11.8], [-7.3, 5.16, 14.04], [-6.36, -1.3, 16.26], [-7.26, 5.14, 18.61], [-1.82, 1.29, 7.42], [-2.73, 0.0, 9.57], [-1.82, 1.29, 11.8], [-2.73, 0.0, 14.03], [-1.8, 1.27, 16.3], [-2.77, 0.01, 18.43], [-2.73, 3.87, 7.42], [-3.65, 2.58, 9.57], [-2.74, 3.87, 11.8], [-3.64, 2.58, 14.03], [-2.73, 3.86, 16.26], [-3.69, 2.56, 18.39], [-3.65, 6.45, 7.42], [-4.56, 5.16, 9.57], [-3.65, 6.45, 11.8], [-4.55, 5.16, 14.02], [-3.66, 6.47, 16.27], [-4.52, 5.13, 18.44], [-9.12, -1.29, 7.42], [-10.03, -2.58, 9.57], [-9.12, -1.29, 11.8], [-0.0, 7.73, 14.04], [-9.12, -1.31, 16.31], [-10.02, 5.14, 18.7], [-10.03, 1.29, 7.42], [-0.91, 2.58, 9.57], [-10.03, 1.29, 11.8], [-0.91, 2.58, 14.03], [-0.01, 3.87, 16.26], [-0.88, 2.6, 18.55], [-0.91, 6.45, 7.42], [-1.82, 5.16, 9.57], [-0.91, 6.45, 11.8], [-1.82, 5.17, 14.04], [-0.91, 6.45, 16.28], [-1.85, 5.22, 18.48], [-2.43, 2.14, 30.97], [-3.21, 5.31, 30.58], [-0.31, 0.78, 31.02], [-1.14, 4.11, 30.23], [-1.96, 0.12, 28.97], [-2.69, 3.2, 28.31], [-3.23, 5.7, 28.22], [-0.62, 1.89, 27.65], [-1.47, 5.74, 26.41], [-2.2, 1.1, 25.8], [-2.74, 3.57, 25.78], [-3.47, 6.68, 25.14], [-0.98, 3.61, 23.95], [-1.72, 6.74, 23.26], [-2.24, 1.45, 23.3], [-2.98, 4.58, 22.73], [-0.47, 1.49, 21.47], [-1.16, 4.57, 20.99], [-1.74, 7.01, 20.57], [-2.46, 2.52, 20.45], [-5.78, 1.28, 30.97], [-6.55, 4.45, 30.58], [-3.66, -0.08, 31.02], [-4.48, 3.25, 30.23], [-5.3, -0.74, 28.97], [-6.04, 2.34, 28.31], [-6.58, 4.84, 28.22], [-3.96, 1.03, 27.65], [-4.81, 4.88, 26.41], [-5.54, 0.24, 25.8], [-6.08, 2.71, 25.78], [-6.8, 5.83, 25.15], [-4.32, 2.76, 23.93], [-5.05, 5.89, 23.26], [-5.58, 0.6, 23.28], [-6.32, 3.74, 22.75], [-3.8, 0.62, 21.42], [-4.59, 3.76, 20.92], [-5.08, 6.22, 20.64], [-5.85, 1.66, 20.45], [-9.12, 0.42, 30.97], [-9.89, 3.59, 30.58], [-7.0, -0.94, 31.02], [-7.82, 2.39, 30.23], [-8.65, -1.6, 28.97], [-9.38, 1.48, 28.31], [-9.92, 3.98, 28.22], [-7.3, 0.17, 27.65], [-8.16, 4.02, 26.41], [-8.89, -0.61, 25.8], [-9.42, 1.85, 25.78], [-0.13, 7.55, 25.15], [-7.65, 1.9, 23.94], [-8.4, 5.03, 23.3], [-8.92, -0.25, 23.29], [-9.66, 2.88, 22.78], [-7.16, -0.25, 21.42], [-7.92, 2.93, 20.94], [-8.47, 5.39, 20.73], [-9.15, 0.81, 20.37]], "largest_force_eV_per_A": 0.068}, "run_times": ["structure search with the learned potential PET-MAD and D3 (126 atoms): 150 s on 16 vCPUs (AMD EPYC).", "r²SCAN+rVV10 relaxation of a slab in our DFT code, 3 runs (60 to 126 atoms): 47 to 304 s each on 16 vCPUs (AMD EPYC).", "r²SCAN+rVV10 single point of a slab in our DFT code, 3 runs (60 to 126 atoms): 50 to 335 s each on 16 vCPUs (AMD EPYC)."]}